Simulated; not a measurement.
{"formula": "Fe2Co3Ni2", "space_group": "C2/m", "property": "surface energy and work function", "of": {"face": "(0 0 1)", "termination": "Co, with Ni at 0.72 Å beneath it as cut"}, "method": {"name": "r²SCAN on a slab", "program": "dft", "known_error": "In our r²SCAN tests on four faces of Fe and Ni, work functions were 0.25 to 1.0 eV too low, and Fe's mean surface energy matched measurement; other magnets' are untested."}, "notes": ["The slab was started in the crystal's magnetic order, and no other was tried at the face.", "The surface stress is rough: in our test on one face of a metal, it went from 0.8 to 1.9 N/m with the mesh and the thickness.", "The moments are sizes, for each element's outermost atoms, however deep those lie. Each is within a sphere whose radius is about 0.4 of its atom's shortest bond, so a change in that bond at the face changes the value by that alone.", "The slab is bare and stoichiometric. A learned potential (PET-OMat) chose its cut and starting positions, from which r²SCAN relaxed it. A reconstruction may have been missed, and no other thickness was tried.", "The remaining notes are on the crystal's structure and ground state.", "r²SCAN puts the magnetic metals Cr, Fe and Co too low in energy beside many of their compounds, so one that has been made can seem unstable, most of all where that element is among its competing phases.", "r²SCAN can give a metal moments that are too large, or that the real one lacks, and can choose the wrong order."], "structure": {"cell": {"a": 7.797, "b": 3.615, "c": 5.546, "beta": 99.13}, "sites": [["Fe", "4i", 0.2922, 0, 0.8506], ["Co", "2a", 0, 0, 0], ["Co", "4i", 0.1354, 0, 0.426], ["Ni", "4i", 0.4228, 0, 0.2946]], "relaxed_in": "r²SCAN", "starting_structure": "a calculated one from the Alexandria database", "slab": {"atoms": 14, "thickness_A": 11.0, "surface_cell": {"a": 3.62, "b": 4.3, "gamma": 114.9}}}, "values": {"surface_energy_J_per_m2": 2.54, "work_function_eV": 4.25, "tensile_surface_stress_averaged_over_directions_N_per_m": 1.7, "outer_atoms_move_out_from_slab_middle_A": {"Co": -0.15}, "moment_within_spheres_of_topmost_atoms_μB": {"Co": 2.1, "Ni": 0.83, "Fe": 3.03}, "their_moment_within_spheres_in_the_crystal_μB": {"Co": 1.93, "Ni": 0.77, "Fe": 2.99}}, "ground_state": {"method": "r²SCAN", "program": "dft", "energy_above_hull_meV_per_atom": 101, "magnetic_order": "ferromagnetic"}, "notes_on_the_results": {"notes": ["The cut breaks 28.4 Co–Ni (2.47 Å), 21.3 Co–Co (2.38 to 2.58 Å), 14.2 Fe–Co (2.48 Å) and 7.1 Ni–Ni (2.40 Å) bonds per nm², for the two new faces together.", "Another cut of this face gives 2.69 J/m²."]}, "run_times": {"this_property": ["The learned potential PET-OMat, first guess at the structure, which DFT may not use (7 atoms): 11 s on 4 vCPUs (AMD EPYC).", "The learned potential PET-OMat, screening and relaxations of candidate slabs, 4 runs (at most 96 atoms): from 34 s (1 face) to 2.2 min (17 faces) on 16 vCPUs, summing to 4.0 min.", "r²SCAN relaxation in a fixed cell, 4 runs (spin-polarised, cell with vacuum): from 3.0 min (14 atoms, 100 k-points, 5 steps) to 47 min (42 atoms, 36 k-points, 5 steps) on 16 vCPUs, summing to 64 min.", "r²SCAN single point, 8 runs (spin-polarised): from 59 s (14 atoms, 225 k-points, cell with vacuum) to 12 min (42 atoms, 78 k-points, cell with vacuum) on 16 vCPUs, summing to 31 min.", "Together these used 26 vCPU-hours.", "These runs were for 4 cuts of its faces together."]}}